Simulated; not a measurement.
{"formula": "NiCoP2O7", "space_group": "C2", "property": "altermagnetism and spin splitting", "method": {"name": "r²SCAN+U (U = 2.4 eV on Ni and 2.3 eV on Co)", "program": "dft", "known_error": "Its classing of a given order agreed with a second analysis for all 137 antiferromagnets in our tests, so it is as sure as the calculated order and structure."}, "notes": ["In the calculated order, spins are parallel out to 3.10 Å, and opposed in all of the Co–Ni pairs at 3.41 Å and in none of the Co–Co pairs at 4.48 Å. The real crystal's pattern can be another.", "The remaining notes are on the crystal's structure and ground state.", "In our tests on oxides, the gap in r²SCAN with a U missed measured ones by 0.5 eV on average, and was about as often too wide as too narrow.", "r²SCAN+U can choose the wrong magnetic order, or give one to a crystal that really has none."], "structure": {"cell": {"a": 6.482, "b": 8.319, "c": 4.476, "beta": 103.02}, "sites": [["Ni", "2a", 0, 0, 0], ["Co", "2a", 0, 0.3722, 0], ["P", "4c", 0.2176, 0.6813, 0.4059], ["O", "2b", 0, 0.6611, 0.5], ["O", "4c", 0.1223, 0.1854, 0.2865], ["O", "4c", 0.2175, 0.8362, 0.2264], ["O", "4c", 0.2354, 0.5313, 0.2165]], "relaxed_in": "r²SCAN+U (U = 2.4 eV on Ni and 2.3 eV on Co)", "starting_structure": "a calculated one from the Open Quantum Materials Database"}, "values": {"is_altermagnet": false, "largest_spin_moment_within_a_sphere_μB": 2.64}, "ground_state": {"method": "r²SCAN+U", "program": "dft", "energy_above_hull_meV_per_atom": 10, "magnetic_order": "antiferromagnetic"}, "notes_on_the_results": {"notes": ["It isn't an altermagnet, since a translation takes one spin's atoms to the other's, which makes the two spins' bands the same at every k-point. None of the orders that were searched is one."]}}